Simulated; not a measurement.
{"formula": "MgInGaS4", "space_group": "I-4", "property": "phonon spectrum", "method": {"name": "harmonic phonons by finite displacements in r²SCAN", "program": "The DFT code for the forces and phonopy 4.13 for the interpolation, with our own scripts for the force constants and sums", "known_error": "In our tests of r²SCAN on insulators without moments, the highest optical frequency at Γ, without any longitudinal shift, was typically 1.3% from the measured one (91 crystals) and the entropy at 298 K 1.2% (62), with nine in ten within about 6 and 4%, but one soft polar mode was 30% too low."}, "notes": ["The force constants are from frozen waves at 4 distinct wavevectors, on a superlattice that is at least 10 Å across.", "The LO–TO splitting is from Born charges and ε∞ found by perturbation theory with r²SCAN.", "The optical frequencies at Γ are without the shift of the longitudinal modes.", "The sums over the modes are given whether or not the crystal survives to each temperature, and leave out anharmonicity and thermal expansion.", "An instability between the calculated wavevectors could be missed, as could a weak one to a uniform strain.", "The Debye temperature is that of a Debye spectrum with the same mean frequency, and can lie far from the usual one, which rests on the sound waves.", "The dispersion's lines are in the reciprocal axes of the conventional cell, and run from Γ up to the wave that doubles the primitive cell. A point with * is interpolated, which is least sure for the lowest branches, and can make a real mode imaginary. At ζ = 0 the longitudinal modes have their shift for that direction.", "Wavevectors q are in the reciprocal axes of the conventional cell.", "The remaining notes are on the crystal's structure and ground state.", "The gap in r²SCAN is typically 20 to 30% too narrow, by our tests."], "structure": {"cell": {"a": 5.486, "c": 10.979}, "sites": [["Mg", "2a", 0, 0, 0], ["In", "2c", 0, 0.5, 0.25], ["Ga", "2b", 0, 0, 0.5], ["S", "8g", 0.2222, 0.251, 0.6242]], "relaxed_in": "r²SCAN", "starting_structure": "a calculated one, made by putting other elements into a structure from the Materials Project or the Crystallography Open Database and relaxing it with the learned potential PET-OMat"}, "values": {"has_imaginary_modes": false, "highest_frequency_cm-1": 393, "optical_frequencies_at_gamma_cm-1": [101, 101, 134, 137, 138, 138, 207, 285, 285, 299, 299, 321, 321, 334, 338, 338, 340, 354], "highest_longitudinal_frequency_at_gamma_cm-1": 393, "frequencies_at_zone_boundary_cm-1": {"q = (1/2, 0, 1/2)": [48, 66, 83, 105, 112, 120, 130, 145, 153, 207, 248, 282, 295, 316, 320, 324, 331, 341, 349, 362, 379], "q = (1/2, 1/2, 0)": [48, 67, 71, 78, 86, 107, 123, 147, 157, 234, 264, 283, 301, 309, 323, 329, 331, 334, 348, 350, 365], "q = (0, 0, 1)": [66, 66, 83, 83, 104, 109, 125, 131, 131, 206, 280, 296, 296, 318, 321, 321, 340, 340, 340, 350, 391]}, "dispersion_cm-1": {"(ζ, 0, 0)": {"ζ = 0": [0, 0, 0, 101, 101, 134, 137, 138, 140, 207, 285, 293, 299, 299, 321, 330, 334, 338, 340, 354, 390], "ζ = 1/4*": [40, 43, 53, 100, 109, 120, 129, 144, 150, 206, 267, 288, 296, 311, 321, 325, 334, 337, 346, 356, 387], "ζ = 1/2*": [58, 63, 73, 102, 113, 122, 131, 145, 152, 207, 248, 285, 292, 316, 322, 324, 331, 342, 350, 360, 379], "ζ = 3/4*": [65, 67, 81, 99, 107, 116, 125, 134, 142, 206, 266, 286, 294, 317, 322, 327, 331, 340, 347, 365, 376], "ζ = 1": [66, 66, 83, 83, 104, 109, 125, 131, 131, 206, 280, 296, 296, 318, 321, 321, 340, 340, 340, 350, 391]}, "(ζ, ζ, 0)": {"ζ = 0": [0, 0, 0, 101, 101, 134, 137, 138, 140, 207, 285, 293, 299, 299, 321, 330, 334, 338, 340, 354, 390], "ζ = 1/8*": [23, 33, 45, 98, 107, 124, 128, 144, 148, 207, 274, 290, 298, 308, 320, 329, 333, 339, 343, 353, 389], "ζ = 1/4*": [41, 61, 70, 92, 111, 116, 119, 144, 156, 211, 262, 288, 296, 314, 320, 328, 333, 338, 346, 350, 383], "ζ = 3/8*": [48, 69, 74, 87, 92, 111, 118, 148, 155, 225, 262, 286, 297, 312, 322, 328, 332, 337, 345, 351, 372], "ζ = 1/2": [48, 67, 71, 78, 86, 107, 123, 147, 157, 234, 264, 283, 301, 309, 323, 329, 331, 334, 348, 350, 365]}, "(0, 0, ζ)": {"ζ = 0": [0, 0, 0, 101, 101, 137, 138, 138, 149, 207, 285, 285, 299, 299, 321, 321, 338, 338, 340, 354, 393], "ζ = 1/4*": [22, 22, 34, 99, 99, 135, 136, 136, 146, 207, 287, 287, 294, 304, 322, 322, 338, 338, 341, 353, 392], "ζ = 1/2*": [42, 42, 65, 95, 95, 128, 133, 133, 137, 207, 287, 290, 290, 309, 322, 322, 338, 338, 342, 351, 392], "ζ = 3/4*": [59, 59, 88, 88, 89, 119, 128, 131, 131, 206, 282, 294, 294, 315, 321, 321, 339, 339, 341, 350, 391], "ζ = 1": [66, 66, 83, 83, 104, 109, 125, 131, 131, 206, 280, 296, 296, 318, 321, 321, 340, 340, 340, 350, 391]}}, "density_of_states": {"bin_width_cm-1": 20, "percent_of_modes": [0, 1, 5, 7, 6, 10, 6, 7, 0, 0, 4, 1, 3, 3, 8, 6, 18, 9, 4, 2]}, "mean_frequency_cm-1": 223, "mean_frequency_by_element_cm-1": {"Mg": 255, "In": 126, "Ga": 181, "S": 250}, "debye_temperature_of_the_mean_frequency_K": 428, "widest_gap_cm-1": 39, "branch_groups": [{"branches": 9, "range_cm-1": [0, 166], "kinetic_energy_percent": {"S": 41, "In": 26, "Ga": 21, "Mg": 11}}, {"branches": 1, "range_cm-1": [205, 238], "kinetic_energy_percent": {"S": 86}}, {"branches": 11, "range_cm-1": [248, 393], "kinetic_energy_percent": {"S": 68, "Mg": 18}}], "zero_point_energy_meV_per_atom": 41.5, "vibrational_free_energy_meV_per_atom": {"50 K": 41, "100 K": 38, "200 K": 22, "298 K": -3, "600 K": -122, "1000 K": -337}, "vibrational_entropy_J_per_K_mol_atoms": {"50 K": 3.2, "100 K": 9.3, "200 K": 20.5, "298 K": 28.9, "600 K": 45.3, "1000 K": 57.8}, "isochoric_heat_capacity_J_per_K_mol_atoms": {"50 K": 5.8, "100 K": 12.3, "200 K": 19.6, "298 K": 22.2, "600 K": 24.2, "1000 K": 24.7}, "isochoric_specific_heat_at_298_K_J_per_g_K": 0.462, "mean_on_site_force_constant_N_per_m": {"Mg": 109, "In": 167, "Ga": 182, "S": 138}, "rms_displacement_along_one_axis_at_298_K_Å": {"Mg": 0.115, "In": 0.109, "Ga": 0.101, "S": 0.107}, "rms_displacement_along_one_axis_at_0_K_Å": {"Mg": 0.06, "In": 0.042, "Ga": 0.044, "S": 0.054}, "rms_displacement_by_axis_at_298_K_Å": {"Mg": {"c": 0.124, "perpendicular to c": 0.11}, "In": {"c": 0.098, "perpendicular to c": 0.115}, "Ga": {"c": 0.102, "perpendicular to c": 0.1}, "S": {"c": 0.108, "perpendicular to c": 0.107}}}, "ground_state": {"method": "r²SCAN", "program": "dft", "energy_above_hull_meV_per_atom": 28, "magnetic_order": "none"}, "notes_on_the_results": {"notes": ["The zone's boundary is listed only where a wave doubles the cell. The softest mode there has 49% of its kinetic energy on In, 29% on S and 16% on Ga. In moves furthest."]}, "run_times": {"this_property": ["r²SCAN single point, 51 runs: from 15 s (7 atoms, 128 k-points) to 32 s (14 atoms, 64 k-points) on 4 vCPUs (AMD EPYC), summing to 22 min.", "r²SCAN DFPT permittivity and Born charges with their ground state (7 atoms, 5×5×5 k-mesh, further k-points of its own for the field's response): 11 s on 16 vCPUs (AMD EPYC).", "phonopy, phonon spectrum and thermal properties from given force constants (7 atoms): 2 s on 4 vCPUs (AMD EPYC).", "phonopy, phonon density of states from given force constants (7 atoms): 2 s on 4 vCPUs (AMD EPYC).", "phonopy, phonon dispersion from given force constants (7 atoms): 1 s on 4 vCPUs (AMD EPYC).", "Together these used 90 vCPU-minutes."]}}